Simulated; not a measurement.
{"material": "amorphous SiO₂/largely crystalline HfO₂ with an oxide layer of 75% Zr and 25% Pb", "family": "dipole layers between amorphous silica and largely crystalline hafnia", "design": {"dopant": "Zr", "codopant": "Pb", "share": 25}, "added_cations_1e14_per_cm2": {"Pb": 1.81, "Zr": 5.44}, "method": "Learned potentials made this structure. NEP89 quenched the two films, and PET-MAD relaxed them, and then, with every mass set to 25 u, melted the middle of the stack at 5000 K, held it at 3200 K for 4.5 ps, cooled it to 1400 K in 9 ps and then to 100 K, and relaxed it. r²SCAN at 500 eV (PAW, Γ point, dipole correction) then relaxed it for up to 12 steps, towards 0.12 eV/Å. Atoms tagged 0 stayed where the potentials put them, and those tagged 2 moved as one body. The undoped stacks' and crystalline oxides' values were calculated beforehand in the DFT code, with the same PAW files. A threshold shift is the vacuum step of a blank, which is the same stack with a layer of HfO₂, less this stack's.", "check_against_measurements": "This method missed its check: for six elements, differences between mean shifts were 0.32 V off, where 0.25 was allowed and predicting no change gives 0.44. That supports a large change's direction, and not its size. The other quantities are unchecked. No measured shift was compared for Pb. No measured shift was compared for Zr.", "limits": "There is no silicon channel, gate metal or fixed charge, and the layer was put at the interface by hand. The potentials have no explicit long-range electrostatics. PET-MAD's energies favour large dipoles more than r²SCAN's do, so it probably exaggerates differences between layers. The slab's free faces can set its gap. The melt's height is fixed by an assumed volume for each oxide, which the added thickness mostly repeats.", "note": "This is one small glass. Its step scatters from glass to glass by 0.6 to 1.2 V, depending on the layer, so only the mean of many is a prediction. A state's shares are as the DFT code divides it among the atoms, and another division would give other shares.", "zero_of_the_shifts": "The blank only adds HfO₂ to HfO₂, which should shift nothing, yet its vacuum step lies 0.26 ± 0.05 V from that of the stack with no layer, for an unknown cause. So the zero of these shifts is unsure by about that much, and those from the blank were mostly more negative than the measured ones. This layer's mean shift is negative from the blank and positive from the stack with no layer, so the calculation doesn't show which way it moves a threshold.", "threshold_shift_of_all_cells_V": {"mean": -0.246, "standard_error": 0.059, "cells": 128, "mean_from_the_stack_with_no_layer": 0.019}, "r2SCAN": {"vacuum_step_hafnia_less_silica_eV": -1.13, "slab_gap_eV": 3.325, "highest_filled_state_shares": {"O": 0.95, "Si": 0.01, "Hf": 0.01, "Zr": 0.03, "Pb": 0.01}, "lowest_empty_state_shares": {"O": 0.36, "Si": 0.01, "Hf": 0.01, "Zr": 0.02, "Pb": 0.59}, "threshold_shift_V": 0.396, "largest_force_left_eV_per_angstrom": 0.115, "dopants": {"Pb": {"effective_coordination_number": 3.51, "oxygen_bond_angstrom": 2.476, "share_of_its_oxygens_on_Si": 0.38, "share_of_its_oxygens_on_Hf": 0.5}, "Zr": {"effective_coordination_number": 4.75, "oxygen_bond_angstrom": 2.041, "share_of_its_oxygens_on_Si": 0.35, "share_of_its_oxygens_on_Hf": 0.48}}, "Si_O_Si_bridges": 43, "oxygens_on_one_Si": 10, "O_O_bonds": 0}, "structure_from_the_learned_potentials": {"cell_angstrom": [10.5, 10.5, 30.0], "elements": "O O Si O O O O O O O Si O O O Si Si O O Si Si O O Si Si O O Si O Si Si O Si Si Si Si Si O Si Si O Si O Si O O O O O Si O O O O O O Si O O O O O O O Si O O Si O O O O O O Hf Hf Hf O O O Hf O O O O O Hf O O O Hf Hf Hf O O O Hf O O O O O Hf O O O O O O O Hf O O O O Hf O Hf O O Hf Hf O O O Hf O O O O O Hf O Hf Hf Hf Hf O Hf O O O Hf O Hf O O Zr O Zr O O Zr O Zr O O O O O O Zr O Pb O Zr Pb", "tags": "1010001011010010111101101000001110001111111110101111000010000010000101112211222121112211111212222121121221212212111112122111222222211112111222211111111111111111111111", "positions_angstrom": [[9.621, 6.672, 11.592], [10.096, 2.97, 6.386], [1.275, 9.582, 11.558], [10.276, 7.886, 8.51], [8.275, 9.634, 7.866], [0.673, 5.413, 7.628], [9.718, 2.271, 11.341], [6.567, 9.819, 5.721], [1.279, 6.579, 10.093], [3.749, 1.468, 13.845], [7.968, 6.648, 6.735], [9.632, 1.824, 14.052], [10.433, 0.871, 7.931], [6.603, 4.826, 8.727], [6.435, 7.36, 12.33], [10.237, 1.318, 6.376], [5.86, 3.791, 17.061], [7.799, 8.168, 12.713], [9.098, 8.181, 11.743], [3.969, 4.81, 11.581], [8.426, 7.992, 5.88], [3.575, 1.71, 11.321], [10.351, 2.593, 12.833], [3.906, 7.888, 8.285], [3.902, 6.382, 11.288], [9.047, 0.356, 5.752], [1.273, 0.52, 8.762], [5.052, 3.951, 6.906], [8.095, 9.594, 6.253], [8.754, 8.41, 8.818], [1.747, 10.496, 15.172], [3.899, 7.987, 11.23], [3.148, 2.557, 10.013], [2.573, 0.771, 6.222], [4.541, 2.48, 7.357], [5.128, 10.182, 6.386], [2.517, 8.573, 11.798], [2.679, 1.546, 12.663], [0.564, 5.95, 11.405], [8.025, 4.158, 10.801], [6.725, 4.998, 10.35], [8.551, 8.8, 10.342], [5.902, 2.219, 17.454], [2.987, 4.091, 10.5], [3.772, 4.368, 13.125], [2.347, 10.496, 7.658], [10.379, 9.058, 12.172], [4.578, 6.407, 8.136], [9.496, 3.607, 10.401], [0.231, 4.475, 10.887], [6.754, 6.51, 10.954], [5.214, 8.437, 12.08], [7.896, 7.128, 8.304], [5.435, 1.147, 7.068], [3.135, 2.264, 6.56], [9.962, 4.317, 7.349], [5.887, 6.432, 13.529], [4.354, 2.448, 8.963], [2.32, 7.533, 8.047], [6.473, 6.124, 6.378], [8.878, 5.3, 6.625], [1.109, 0.936, 5.541], [4.116, 8.526, 9.736], [0.96, 6.769, 8.522], [9.624, 3.639, 8.795], [4.681, 8.892, 7.272], [5.628, 5.337, 7.529], [1.789, 1.944, 9.389], [3.78, 10.468, 5.462], [1.513, 5.971, 12.679], [7.7, 4.342, 14.918], [1.103, 9.972, 9.979], [5.794, 5.656, 22.527], [7.048, 2.154, 24.108], [9.729, 3.459, 15.349], [5.979, 2.144, 20.457], [8.517, 5.659, 22.714], [5.794, 2.155, 22.526], [5.756, 0.406, 24.483], [3.368, 7.46, 19.268], [5.755, 7.411, 24.483], [1.906, 0.635, 20.296], [1.211, 3.21, 15.544], [8.68, 6.931, 17.083], [0.502, 3.907, 24.475], [9.633, 7.407, 23.001], [2.778, 0.719, 17.331], [9.876, 7.45, 20.841], [9.821, 2.203, 19.105], [3.484, 0.254, 19.126], [8.736, 0.322, 18.938], [7.051, 9.153, 24.108], [7.084, 7.35, 20.596], [3.269, 2.158, 22.722], [5.797, 9.152, 22.525], [9.631, 3.907, 23.0], [0.502, 0.406, 24.476], [7.319, 5.579, 18.797], [8.518, 9.156, 22.714], [9.991, 8.99, 18.818], [9.682, 0.478, 17.156], [4.381, 7.41, 23.013], [4.669, 9.109, 18.935], [8.198, 7.405, 24.531], [2.943, 3.907, 24.535], [7.47, 9.156, 18.822], [5.755, 3.909, 24.483], [9.931, 4.005, 20.912], [8.196, 3.907, 24.527], [1.794, 9.156, 24.108], [8.899, 3.998, 17.155], [0.501, 7.407, 24.476], [4.613, 7.403, 20.902], [7.197, 3.762, 20.483], [5.867, 5.544, 20.371], [4.725, 3.869, 20.918], [0.73, 2.266, 20.48], [0.545, 5.651, 22.519], [1.823, 3.856, 19.967], [1.795, 5.655, 24.107], [7.05, 5.657, 24.108], [1.945, 7.373, 20.702], [4.638, 0.415, 20.883], [4.206, 8.911, 15.224], [9.632, 0.408, 23.002], [3.266, 9.159, 22.722], [2.942, 0.408, 24.538], [3.267, 5.658, 22.721], [0.541, 2.155, 22.52], [8.198, 0.406, 24.53], [4.383, 0.408, 23.014], [9.898, 0.269, 20.786], [8.512, 7.412, 19.16], [0.722, 9.121, 20.397], [6.114, 9.178, 20.409], [4.383, 3.909, 23.011], [4.495, 5.816, 18.896], [8.716, 3.919, 19.162], [7.175, 0.484, 20.521], [0.544, 9.152, 22.52], [8.515, 2.156, 22.714], [1.796, 2.156, 24.107], [2.941, 7.407, 24.536], [0.863, 5.626, 20.371], [10.166, 4.115, 13.409], [5.44, 1.292, 16.233], [3.673, 0.292, 15.484], [0.136, 5.445, 15.413], [0.914, 10.077, 16.871], [0.826, 8.197, 16.33], [1.869, 6.189, 18.393], [4.516, 6.997, 14.963], [9.922, 5.681, 18.97], [0.208, 6.531, 16.99], [5.501, 4.289, 11.19], [1.637, 0.356, 12.431], [5.72, 6.595, 16.373], [3.018, 5.745, 15.444], [2.116, 9.132, 18.779], [4.796, 1.941, 18.718], [1.788, 4.634, 14.199], [1.551, 2.735, 12.826], [6.091, 3.328, 13.714], [7.268, 1.954, 18.363], [7.275, 5.378, 16.622], [3.244, 4.311, 17.718]]}, "structure_after_r2SCAN": {"cell_angstrom": [10.5, 10.5, 30.0], "elements": "O O Si O O O O O O O Si O O O Si Si O O Si Si O O Si Si O O Si O Si Si O Si Si Si Si Si O Si Si O Si O Si O O O O O Si O O O O O O Si O O O O O O O Si O O Si O O O O O O Hf Hf Hf O O O Hf O O O O O Hf O O O Hf Hf Hf O O O Hf O O O O O Hf O O O O O O O Hf O O O O Hf O Hf O O Hf Hf O O O Hf O O O O O Hf O Hf Hf Hf Hf O Hf O O O Hf O Hf O O Zr O Zr O O Zr O Zr O O O O O O Zr O Pb O Zr Pb", "tags": "1010001011010010111101101000001110001111111110101111000010000010000101112211222121112211111212222121121221212212111112122111222222211112111222211111111111111111111111", "positions_angstrom": [[9.604, 6.663, 11.561], [10.096, 2.97, 6.386], [1.268, 9.585, 11.563], [10.276, 7.886, 8.51], [8.275, 9.634, 7.866], [0.673, 5.413, 7.628], [9.719, 2.257, 11.344], [6.567, 9.819, 5.721], [1.273, 6.564, 10.095], [3.68, 1.427, 13.917], [7.968, 6.648, 6.735], [9.619, 1.791, 14.062], [10.433, 0.871, 7.931], [6.603, 4.826, 8.727], [6.434, 7.328, 12.34], [10.237, 1.318, 6.376], [5.829, 3.62, 17.201], [7.797, 8.139, 12.721], [9.089, 8.172, 11.739], [3.952, 4.811, 11.583], [8.426, 7.992, 5.88], [3.565, 1.719, 11.358], [10.326, 2.578, 12.847], [3.906, 7.888, 8.285], [3.871, 6.381, 11.29], [9.047, 0.356, 5.752], [1.273, 0.52, 8.762], [5.052, 3.951, 6.906], [8.095, 9.594, 6.253], [8.754, 8.41, 8.818], [1.698, 10.347, 15.258], [3.897, 7.985, 11.237], [3.154, 2.547, 10.027], [2.573, 0.771, 6.222], [4.541, 2.48, 7.357], [5.128, 10.182, 6.386], [2.522, 8.588, 11.798], [2.656, 1.545, 12.696], [0.551, 5.94, 11.406], [8.018, 4.142, 10.801], [6.722, 4.989, 10.349], [8.543, 8.804, 10.341], [5.846, 2.038, 17.578], [2.981, 4.084, 10.501], [3.753, 4.384, 13.132], [2.347, 10.496, 7.658], [10.377, 9.039, 12.168], [4.578, 6.407, 8.136], [9.493, 3.593, 10.404], [0.221, 4.46, 10.905], [6.752, 6.501, 10.95], [5.214, 8.406, 12.099], [7.896, 7.128, 8.304], [5.435, 1.147, 7.068], [3.135, 2.264, 6.56], [9.962, 4.317, 7.349], [5.889, 6.362, 13.518], [4.354, 2.448, 8.963], [2.32, 7.533, 8.047], [6.473, 6.124, 6.378], [8.878, 5.3, 6.625], [1.109, 0.936, 5.541], [4.129, 8.516, 9.74], [0.96, 6.769, 8.522], [9.624, 3.639, 8.795], [4.681, 8.892, 7.272], [5.628, 5.337, 7.529], [1.797, 1.937, 9.395], [3.78, 10.468, 5.462], [1.471, 5.958, 12.703], [7.65, 4.263, 15.015], [1.1, 9.975, 9.982], [5.77, 5.474, 22.67], [7.025, 1.972, 24.251], [9.694, 3.402, 15.39], [5.935, 1.964, 20.596], [8.493, 5.476, 22.856], [5.77, 1.973, 22.669], [5.733, 0.223, 24.626], [3.325, 7.286, 19.414], [5.731, 7.229, 24.625], [1.868, 0.49, 20.392], [1.19, 3.165, 15.558], [8.62, 6.766, 17.224], [0.478, 3.725, 24.617], [9.609, 7.224, 23.144], [2.761, 0.506, 17.423], [9.844, 7.259, 20.982], [9.759, 2.033, 19.252], [3.45, 0.079, 19.242], [8.701, 0.146, 19.067], [7.027, 8.971, 24.251], [7.043, 7.171, 20.738], [3.245, 1.975, 22.865], [5.773, 8.969, 22.667], [9.607, 3.724, 23.143], [0.479, 0.224, 24.618], [7.272, 5.409, 18.931], [8.495, 8.973, 22.857], [9.948, 8.799, 18.968], [9.682, 0.305, 17.31], [4.357, 7.227, 23.155], [4.63, 8.922, 19.073], [8.174, 7.222, 24.674], [2.919, 3.724, 24.677], [7.429, 8.982, 18.978], [5.731, 3.727, 24.626], [9.885, 3.841, 21.045], [8.172, 3.724, 24.669], [1.77, 8.973, 24.251], [8.886, 3.855, 17.249], [0.477, 7.224, 24.618], [4.573, 7.212, 21.037], [7.162, 3.568, 20.582], [5.822, 5.362, 20.502], [4.694, 3.693, 21.055], [0.679, 2.096, 20.619], [0.521, 5.468, 22.661], [1.77, 3.684, 20.099], [1.771, 5.472, 24.25], [7.026, 5.474, 24.25], [1.91, 7.189, 20.847], [4.595, 0.229, 21.012], [4.176, 8.794, 15.25], [9.608, 0.225, 23.145], [3.242, 8.977, 22.865], [2.918, 0.225, 24.68], [3.243, 5.476, 22.864], [0.518, 1.972, 22.663], [8.174, 0.223, 24.672], [4.359, 0.225, 23.156], [9.87, 0.093, 20.925], [8.467, 7.241, 19.307], [0.679, 8.94, 20.534], [6.074, 9.007, 20.548], [4.359, 3.727, 23.154], [4.459, 5.645, 19.009], [8.688, 3.754, 19.272], [7.139, 0.314, 20.668], [0.52, 8.97, 22.663], [8.491, 1.974, 22.857], [1.772, 1.974, 24.249], [2.917, 7.224, 24.678], [0.816, 5.454, 20.513], [10.112, 4.09, 13.44], [5.368, 1.118, 16.359], [3.625, 0.18, 15.532], [0.074, 5.367, 15.473], [0.906, 9.909, 16.98], [0.827, 8.016, 16.496], [1.818, 6.026, 18.513], [4.495, 6.887, 14.974], [9.881, 5.509, 19.098], [0.14, 6.363, 17.118], [5.486, 4.295, 11.19], [1.611, 0.358, 12.449], [5.683, 6.434, 16.385], [2.992, 5.66, 15.495], [2.082, 8.956, 18.936], [4.744, 1.774, 18.848], [1.74, 4.615, 14.234], [1.527, 2.738, 12.843], [6.068, 3.382, 13.674], [7.217, 1.736, 18.456], [7.208, 5.218, 16.761], [3.19, 4.169, 17.806]]}, "run_times": ["melt and quench of 2 cells with the learned potential PET-MAD, 64 runs (166 atoms): 2,293 to 5,320 s each on 4 vCPUs (AMD EPYC, Intel Xeon).", "r²SCAN relaxation, 128 runs (166 atoms): 128 to 1,080 s each on 16 vCPUs (AMD EPYC, Intel Xeon).", "HSE06 single point, 4 runs (166 atoms): 468 to 737 s each on 16 vCPUs (AMD EPYC, Intel Xeon)."]}